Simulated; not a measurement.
{"formula": "CaCoB", "space_group": "P4/nmm", "property": "Bader charges", "method": {"name": "r²SCAN+rVV10, with Bader's analysis of the density", "program": "our DFT code", "known_error": "In our tests on over 100 crystals, our DFT code's and VASP's mean charges of an element differed by 0.01 e in the median, and by about 0.3 e at most, in perchlorates, where our DFT code's match a calculation with all the electrons."}, "notes": ["A Bader charge is not an oxidation state: in a salt it's usually smaller, and in an alloy it also counts how the atoms share the space.", "Our own script averages the atoms' charges, and gives any maximum of the density on a bond between two like atoms of a non-metal or metalloid to those atoms.", "Electrons between the atoms, as in an electride, count as an atom's unless the density has a maximum there."], "caution": "The crystal's structure or ground state is in some doubt; see the notes after the results.", "structure": {"origin_choice": 2, "cell": {"a": 3.558, "c": 8.015}, "sites": [["Ca", "2c", 0.25, 0.25, 0.291], ["Co", "2a", 0.75, 0.25, 0], ["B", "2c", 0.25, 0.25, 0.8957]], "relaxed_in": "r²SCAN+rVV10", "starting_structure": "a calculated one, made by putting other elements into a structure from the Materials Project or the Crystallography Open Database and relaxing it with the learned potential PET-OMat"}, "values": {"mean_charges_e": {"Ca": 1.25, "Co": -0.2, "B": -1.06}, "mean_basin_volumes_Å3": {"Ca": 17.6, "Co": 11.9, "B": 21.2}}, "ground_state": {"method": "r²SCAN+rVV10", "program": "our DFT code", "energy_above_hull_meV_per_atom": 0, "magnetic_order": "none"}, "notes_on_the_results": {"notes": ["The remaining notes are on the crystal's structure and ground state.", "The ground state's bands, in r²SCAN+rVV10, touch or overlap only slightly, and that functional can close a real gap."]}, "run_times": {"this_property": ["Our DFT code, r²SCAN+rVV10 single point with Bader charges (6 atoms, 864 k-points): 22 s on 4 vCPUs (AMD EPYC)."]}}